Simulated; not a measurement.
{"film": "amorphous Ga–Zn oxide (Ga:Zn = 2:1)", "defect": "an oxygen vacancy", "method": "Plane-wave PAW DFT in VASP 6.6.1, with the potentials In_d, Ga_d_GW, Zn, O and H, at 450 eV, in a periodic amorphous cell of about 72 metal atoms, made self-consistent at the one k-point (¼, ¼, ¼). Each run begins with a rough one in PBEsol, which in a charged cell gives a BRMIX warning, as it starts from neutral atoms. Every run is a single point at a structure that r²SCAN relaxed in our DFT code, in a cell that a learned potential had quenched. A defect's structure is a minimum from a search about one site. It needn't be the lowest there, nor its charge the stable one. The cell has one defect for about 100 O, and a uniform background cancels any charge. Its O are matched to the perfect film's by the least movement, which also names any vacant site, and a distance from the defect is from the nearest of that site and its H. The O K edge is the absorption of X-rays by one O's 1s electron, in the dipole approximation, as the mean of three polarisations. The cell is made self-consistent, without spin, with a whole 1s electron or half of one taken from that O and from the cell, in the meta-GGA r²SCAN or LAK. With that density held, the empty levels are found at four special k-points. A line's energy is its level, plus the cost in total energy of the whole hole in the same functional, plus one constant for each method, which puts crystalline ZnO's highest peak at 537.6 eV, the median of seven published spectra, which span 1.1 eV. Lines are Gaussians, 1 eV wide at half height, and there are no vibrations or excitations of a second electron. Everything is for 528 to 548 eV. The edge is where the cross-section first reaches 0.25 Mb, the mean energy is weighted by it, and a peak is a maximum that stands out by 3% of the highest. An initial-state shift is the depth of r²SCAN's 1s level with no hole, less the mean in the perfect cell. For that, the levels of the half of the atoms that lie furthest from the defect are aligned with the perfect cell's. The O is the hydroxyl's, or at a vacancy the one within 4 Å whose level the vacancy changes most, up or down. It's compared with the O at the same site of the perfect film. A film's spectrum would be the mean over all its O. The initial-state shifts aren't corrected for the charged defect's periodic images or background. In, Ga and Zn count as bonded to O within 2.65, 2.35 and 2.5 Å, and to H within 2.45, 2.2 and 2.25, and H to O within 1.3.", "film's_making": "The film is modelled by 8 cubic, periodic and stoichiometric cells of 168 atoms, with no surface and no hydrogen of their own. A learned potential cooled each from a melt, at 10 K/ps from 1,900 to 700 K, at no pressure. r²SCAN relaxed the cells to zero pressure, though a cube keeps a shear stress of about 1 GPa, and aged them: it put a vacancy (neutral, and +2) or a proton at each O, or a hydride beside each metal atom, relaxed, undid that and relaxed again, and kept any form that was over 0.04 eV lower with no O–O or metal–metal bond. A wider search can still find lower ones. A sputtered or ALD film isn't made so, and its structure may differ.", "known_errors": "At three sites in r²SCAN with a whole hole, a 3×3×3 mesh in place of the four k-points changed the cross-section by 1% on average, and moved the edge and peaks by at most 0.1 eV, though a faint peak can come or go. No larger cell was tried, and no second code has repeated a spectrum.", "lab_check": "Six measured peaks of crystalline β-Ga₂O₃, In₂O₃ and Mg(OH)₂ were compared with our nearest ones. On the scale that we had fixed beforehand, from the highest peaks of ZnO and MgO, r²SCAN's with a whole hole were 1.0 eV off on average, or 30% of the peaks' spacing, which misses our bar of 15%. That matched different peaks of MgO, so after seeing the spectra we set the scale here on ZnO alone. On it the miss is 0.5 eV (15%) with a whole hole in either functional, which is no fresh test. Half a hole does as well on the oxides, but gives no separate first peak in the hydroxide. The heights weren't checked, and we found no measured spectrum of a film like these or of a defect.", "series": "O K edges: oxygen vacancies in amorphous Ga–Zn oxide (Ga:Zn = 2:1)", "cell": {"name": "cell 1, site 96", "atoms_with_no_defect": "Ga48 Zn24 O96", "side_Å": 12.83, "film's_density_g/cm³": 5.08}, "charge": "+2", "metals_about_the_vacant_site_in_the_perfect_film": "Ga2Zn", "atoms_within_4_Å_of_the_defect_or_described_below,_by_their_numbers_in_this_cell,_xyz_in_Å": "the vacant site: 0.00 0.00 0.00; O 76: -1.68 -0.79 0.19; Ga 17: -0.93 -0.78 -1.60; Ga 12: -1.21 -0.27 1.92; Zn 53: 0.03 2.43 0.42; O 153: 0.81 -0.73 -2.25; O 141: -0.34 1.42 2.11; O 158: 0.38 2.43 -1.46; O 79: 2.71 0.94 -0.78; O 103: -1.54 0.71 -2.51; Ga 3: 2.54 -0.73 -1.60; O 102: -0.43 -1.86 2.49; O 128: 2.10 0.41 2.36; Ga 44: 2.94 1.34 1.00; O 93: -1.87 2.92 -0.21; O 123: 2.71 -2.14 -0.40; O 121: -1.70 -2.44 -1.88; Ga 26: -2.59 -2.49 -0.22; Zn 70: 0.47 0.78 -3.54; Ga 25: -1.66 2.59 -1.99; Ga 4: 2.16 2.46 -1.86; O 118: -2.61 0.61 2.86; O 101: 2.28 3.08 0.97", "about_this_form": ["The film doesn't go back once this defect is undone, so its changes include a lasting rearrangement."], "O": "atom 118", "is": "the most changed O within 4 Å", "neighbours_(and_how_many_O_each_metal_has)": "Zn at 1.86 Å (3 O), Ga at 1.90 Å (4 O), Ga at 1.90 Å (4 O)", "from_the_defect_Å": 3.92, "in_the_perfect_film": "Ga at 1.81 Å (4 O), Zn at 1.91 Å (4 O), Zn at 1.94 Å (4 O)", "moved_from_there_Å": 1.06, "initial-state_shift_in_r²SCAN_eV": 0.7, "of_which_the_change_from_the_perfect_film_eV": 1.15, "absorption_in_the_perfect_film": {"cross-section_in_Mb_at_every_0.5_eV_from_528_eV": {"r²SCAN, whole hole": "0.00 0.00 0.00 0.00 0.00 0.00 0.02 0.06 0.13 0.27 0.49 0.72 0.91 1.02 1.05 1.01 0.91 0.90 0.92 0.88 0.82 0.72 0.66 0.58 0.52 0.49 0.47 0.40 0.36 0.36 0.37 0.35 0.37 0.38 0.37 0.39 0.40 0.39 0.37 0.35 0.35", "r²SCAN, half a hole": "0.00 0.00 0.00 0.00 0.00 0.01 0.04 0.08 0.15 0.27 0.39 0.51 0.68 0.82 0.93 0.98 1.02 1.13 1.16 1.12 1.00 0.95 0.90 0.77 0.68 0.69 0.66 0.55 0.50 0.48 0.44 0.45 0.46 0.44 0.45 0.47 0.46 0.45 0.43 0.41 0.39", "LAK, whole hole": "0.00 0.00 0.00 0.00 0.00 0.00 0.02 0.07 0.16 0.33 0.57 0.78 0.92 1.01 1.00 0.92 0.85 0.88 0.90 0.84 0.76 0.67 0.63 0.56 0.49 0.46 0.44 0.38 0.36 0.36 0.36 0.35 0.37 0.37 0.36 0.37 0.38 0.37 0.35 0.34 0.34"}, "peaks_in_eV_(and_Mb)": {"r²SCAN, whole hole": "534.9 (1.05), 536.9 (0.92), 545.8 (0.40)", "r²SCAN, half a hole": "536.8 (1.16), 545.5 (0.47)", "LAK, whole hole": "534.7 (1.02), 536.8 (0.91), 545.9 (0.38)"}, "edge_eV": {"r²SCAN, whole hole": 532.44, "r²SCAN, half a hole": 532.42, "LAK, whole hole": 532.3}, "mean_energy_eV": {"r²SCAN, whole hole": 538.7, "r²SCAN, half a hole": 539.14, "LAK, whole hole": 538.61}}, "absorption_with_the_defect": {"cross-section_in_Mb_at_every_0.5_eV_from_528_eV": {"r²SCAN, whole hole": "0.00 0.00 0.00 0.00 0.00 0.00 0.00 0.04 0.12 0.26 0.71 1.22 1.28 1.14 0.99 0.86 0.81 0.80 0.74 0.68 0.60 0.57 0.54 0.50 0.48 0.48 0.48 0.44 0.39 0.36 0.37 0.38 0.34 0.30 0.32 0.35 0.39 0.41 0.40 0.41 0.41", "r²SCAN, half a hole": "0.00 0.00 0.00 0.00 0.00 0.00 0.01 0.05 0.13 0.27 0.54 0.79 1.00 1.17 1.16 1.05 1.01 1.02 1.04 0.97 0.84 0.78 0.72 0.64 0.58 0.59 0.59 0.51 0.47 0.47 0.48 0.43 0.37 0.37 0.40 0.43 0.46 0.46 0.44 0.44 0.46", "LAK, whole hole": "0.00 0.00 0.00 0.00 0.00 0.00 0.01 0.06 0.13 0.33 0.84 1.21 1.24 1.13 0.98 0.85 0.80 0.74 0.65 0.61 0.58 0.55 0.50 0.46 0.46 0.47 0.47 0.41 0.36 0.34 0.35 0.35 0.32 0.30 0.32 0.35 0.39 0.41 0.41 0.41 0.42"}, "peaks_in_eV_(and_Mb)": {"r²SCAN, whole hole": "533.8 (1.30)", "r²SCAN, half a hole": "534.7 (1.19)", "LAK, whole hole": "533.8 (1.25)"}, "edge_eV": {"r²SCAN, whole hole": 532.48, "r²SCAN, half a hole": 532.46, "LAK, whole hole": 532.37}, "mean_energy_eV": {"r²SCAN, whole hole": 538.51, "r²SCAN, half a hole": 538.84, "LAK, whole hole": 538.44}}, "change_from_the_perfect_film_eV": {"edge": {"r²SCAN, whole hole": 0.04, "r²SCAN, half a hole": 0.04, "LAK, whole hole": 0.07}, "mean energy": {"r²SCAN, whole hole": -0.19, "r²SCAN, half a hole": -0.3, "LAK, whole hole": -0.17}}, "run_times": ["r²SCAN ground state, with core levels and field gradients, in VASP, 2 runs (167 to 168 atoms): 494 to 550 s each on 16 vCPUs (Intel Xeon).", "r²SCAN single point with a core hole, and its absorption at that density, in VASP, 2 runs (167 to 168 atoms): 2,126 to 2,545 s each on 16 vCPUs (AMD EPYC).", "r²SCAN single point with half a core hole, and its absorption at that density, in VASP, 2 runs (167 to 168 atoms): 1,448 to 1,944 s each on 16 vCPUs (AMD EPYC).", "LAK single point with a core hole, and its absorption at that density, in VASP, 2 runs (167 to 168 atoms): 1,964 to 2,402 s each on 16 vCPUs (AMD EPYC).", "LAK ground state, with core levels and field gradients, in VASP, 2 runs (167 to 168 atoms): 589 to 611 s each on 16 vCPUs (Intel Xeon)."]}